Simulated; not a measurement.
{"formula": "Ti4Zn3Sn", "space_group": "Pmma", "property": "altermagnetism and spin splitting", "method": {"name": "r²SCAN", "program": "dft", "known_error": "Its classing of a given order agreed with a second analysis for all 137 antiferromagnets in our tests, so it is as sure as the calculated order and structure."}, "notes": ["In the calculated order, spins are parallel out to 2.81 Å, and opposed in all of the Ti2–Ti2 pairs at 3.02 Å and in all of the Ti1–Ti1 pairs at 3.02 Å. An element's sites are numbered as they come in the structure. The real crystal's pattern can be another.", "The values leave out spin–orbit coupling.", "The remaining notes are on the crystal's structure and ground state.", "r²SCAN can give a metal moments that are too large, or that the real one lacks, and can choose the wrong order."], "values": {"is_altermagnet": false, "largest_spin_moment_within_a_sphere_μB": 0.78, "best_other_order_less_best_altermagnet_meV_per_magnetic_atom": -18}, "structure": {"cell": {"a": 9.246, "b": 5.743, "c": 4.926}, "sites": [["Ti", "4g", 0, 0.237, 0], ["Ti", "4k", 0.25, 0.2375, 0.3259], ["Zn", "2c", 0, 0, 0.5], ["Zn", "2e", 0.25, 0, 0.825], ["Zn", "2f", 0.25, 0.5, 0.845], ["Sn", "2d", 0, 0.5, 0.5]], "relaxed_in": "r²SCAN", "starting_structure": "a calculated one from the Alexandria database"}, "ground_state": {"method": "r²SCAN", "program": "dft", "energy_above_hull_meV_per_atom": 52, "magnetic_order": "antiferromagnetic"}, "notes_on_the_results": {"notes": ["It isn't an altermagnet, since a translation takes one spin's atoms to the other's, which makes the two spins' bands the same at every k-point. Of the orders that were searched, the best altermagnet lies 18 meV per Ti higher. That compares the best order of each sort on the structure and k-points of the search's rougher runs, and so leaves out what each gains by relaxing."]}}